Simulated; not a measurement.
{"formula": "Bi4Ge3O12", "space_group": "I-43d", "property": "core-level shift in X-ray photoemission", "of": {"line": "O 1s", "reference": "IrO₂, in space group 136"}, "method": {"name": "r²SCAN without spin–orbit coupling, with a core electron taken out of one atom in a supercell of 38 atoms, and the valence electrons relaxed (ΔSCF). Our own script subtracts the reference crystal's result", "program": "VASP 6.6.1, with our DFT code and pydefect 0.10.1 for a charged supercell's images", "known_error": "In our tests on 16 lines of oxides with a gap, 11 shifts were 0.4 to 1.5 eV above the measured ones, by 1.1 on average, and the others, which were Ti's and those of the narrow-gap Bi₂O₂Se, were up to 0.8 below them."}, "notes": ["The hole leaves the supercell charged. The screening part includes a correction of +0.59 eV for its periodic images, with the electrons' permittivity of 4.2 that our DFT code gives in r²SCAN.", "Counted from the valence band's top, as the known error's measurements of such crystals are too, a shift tells as much of that top as of the atom's charge. Counted from the Fermi level, as most spectra are, the line would lie higher by up to that top's real distance from the conduction band. The top is r²SCAN's, whose error differs between kinds of state, so a small shift between two crystals with unlike tops may be the functional's.", "A positive shift is a higher binding energy than the reference's. The initial-state part is from the level's depth in the ground state, and the screening part is positive where the hole is screened less well than in the reference. Satellites, vibrations and surfaces are left out.", "The level's depth is from the crystal's own cell, and the screening part from two runs of the supercell with the same settings, with the hole and without. There the hole's atom is a species of its own, and the others may have softer PAW files.", "The reference was calculated at its measured structure.", "The remaining notes are on the crystal's structure and ground state.", "With spin–orbit coupling a gap in r²SCAN is usually too narrow, so it needn't be nearer the real one than the gap without."], "caution": "The crystal's structure or ground state is in some doubt; see the notes after the results.", "structure": {"cell": {"a": 10.543}, "sites": [["Bi", "16c", 0.0865, 0.0865, 0.0865], ["Ge", "12a", 0.375, 0, 0.25], ["O", "48e", 0.0383, 0.1237, 0.6804]], "relaxed_in": "r²SCAN", "starting_structure": "a measured one from the Crystallography Open Database"}, "values": {"binding_energy_from_the_valence_band_top_eV": 528.48, "binding_energy_shift_eV": -1.52, "initial_state_part_eV": -3.03, "screening_part_eV": 1.52, "counted_from": "the valence band's top", "reference_counted_from": "the Fermi level"}, "ground_state": {"method": "r²SCAN", "program": "our DFT code", "energy_above_hull_meV_per_atom": 0, "magnetic_order": "none"}, "notes_on_the_results": {"notes": ["The remaining notes are on the crystal's structure and ground state.", "The ground state's band edges weren't searched for again with spin–orbit coupling, so its gap with that may be too wide.", "Without spin–orbit coupling, a wide gap in r²SCAN of an oxide of Bi is typically within about 10% of the measured edge of absorption."]}, "run_times": {"this_property": ["Our DFT code, r²SCAN DFPT permittivity and Born charges with their ground state (38 atoms, 3×3×3 k-mesh, 3×3×3 k-mesh for the density and further k-points of its own for the field's response): 25 s on 16 vCPUs (AMD EPYC).", "pydefect, image-charge correction: 2 s on 4 vCPUs (AMD EPYC).", "Its runs, timed or not, include those on its reference."]}}